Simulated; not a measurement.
{"formula": "Na3Rh3TiS8", "space_group": "R-3m", "property": "orbital make-up of the electronic states", "method": {"name": "r²SCAN, with Löwdin's projections of the states", "program": "our DFT code", "known_error": "In our tests on 61 crystals, our DFT code and VASP agreed within 0.05 eV on a centre and 1 point on a share nine times in ten, but another choice of orbitals often changes a share by 10 to 60% of itself, and typically moves a centre by 0.1 eV, or by 0.3 for an early metal's d and 0.7 for a metal's p."}, "notes": ["Our DFT code projects the states on free atoms' orbitals, made orthogonal by Löwdin's method, and our own script averages over energy, so counts and shares are approximate.", "A shell's centre is the mean energy of the middle 80% of its filled states, over all its element's atoms, and its marks are the means around their 10% and 90% points. Its count includes its share of the bonds, so a formally empty shell has one too.", "Energies are from the valence-band top, and states are counted down to −12 eV, or −17 for Ti 3d and S 3p. A shell may have gaps between its marks, so its centre is a mean and needn't be a level. Weight in a distant band can pull a mark far out, and the centre too.", "The shares of the highest filled and the lowest empty state are means over any states that are degenerate with them. Those within 0.3 eV can differ, since a flatter band nearby can outweigh that state.", "The rest of the states lies in shells that aren't named, such as most elements' outer s, or in no orbital, as between the atoms. Most metals' empty p shells aren't projected on, so their neighbours' counts and shares take in part of that weight."], "structure": {"cell": {"a": 7.063, "c": 19.602}, "sites": [["Na", "9d", 0.5, 0, 0.5], ["Rh", "9e", 0.5, 0, 0], ["Ti", "3a", 0, 0, 0], ["S", "6c", 0, 0, 0.2709], ["S", "18h", 0.1636, 0.8364, 0.5999]], "relaxed_in": "r²SCAN", "starting_structure": "a calculated one from the Alexandria database"}, "values": {"filled_shells": {"Rh 4d": {"electrons_per_atom": 7.8, "centre_eV": -2.51, "lower_mark_eV": -5.0, "upper_mark_eV": -0.5}, "Ti 3d": {"electrons_per_atom": 2.5, "centre_eV": -3.14, "lower_mark_eV": null, "upper_mark_eV": -1.2}, "S 3p": {"electrons_per_atom": 4.7, "centre_eV": -3.17, "lower_mark_eV": -5.2, "upper_mark_eV": -0.7}}, "shares_within_0.3_eV_of_the_valence_band_top_percent": {"S 3p": 51, "Rh 4d": 46, "Ti 3d": 1, "the rest": 2}, "shares_within_0.3_eV_of_the_conduction_band_bottom_percent": {"Ti 3d": 64, "Rh 4d": 18, "S 3p": 12, "the rest": 6}, "shares_of_the_highest_filled_state_percent": {"Rh 4d": 53, "S 3p": 45, "the rest": 1}, "shares_of_the_lowest_empty_state_percent": {"Ti 3d": 46, "Rh 4d": 30, "S 3p": 13, "the rest": 11}}, "ground_state": {"method": "r²SCAN", "program": "our DFT code", "energy_above_hull_meV_per_atom": 35, "magnetic_order": "none"}, "notes_on_the_results": {"notes": ["Part of Ti 3d lies far down, among the s bands, which pull its lower mark down to −8.0 eV, so that isn't given as a value.", "The remaining notes are on the crystal's structure and ground state.", "At its size, the gap in r²SCAN is typically 20 to 40% too narrow, by our tests, and can be under half the real one."]}, "run_times": {"this_property": ["Our DFT code, r²SCAN single point with density of states (15 atoms, 5×5×5 k-mesh, 10×10×10 k-mesh for the density of states): 24 s on 16 vCPUs (Intel Xeon)."]}}